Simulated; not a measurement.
{"formula": "La5Rh", "space_group": "C2/m", "property": "electric field gradients and quadrupole couplings", "method": {"name": "r²SCAN", "program": "dft", "known_error": "These runs use the DFT code's usual PAW data, as the ground state did."}, "notes": ["The gradients are for atoms at rest. Vzz is the tensor's principal value of largest size. A coupling is the size of eQVzz/h, for the isotope's tabulated quadrupole moment Q (Stone, IAEA, INDC(NDS)-0833, 2021). A site's number counts its element's sites in the structure's order.", "The gradients are those of the magnetic state, whose order, uneven filling of the orbitals or slight distortion can give a site a gradient or an asymmetry that the structure's symmetry forbids. Where it makes a site's atoms differ, the largest is given. An NQR line leaves out the hyperfine field of that order, which would split it."], "caution": "Some of these results are doubtful; see the notes after them.", "values": {"sites": {"La1": {"Vzz_1e21_V_per_m2": -6.27, "asymmetry": 0.8, "Vzz_axis": "along b (towards a neighbouring La)", "isotope": "139La", "quadrupole_coupling_size_MHz": 31.2, "highest_NQR_line_MHz": 6.24}, "La2": {"Vzz_1e21_V_per_m2": 6.78, "asymmetry": 0.83, "Vzz_axis": "at 82° to its shortest bond (to Rh)", "isotope": "139La", "quadrupole_coupling_size_MHz": 33.7, "highest_NQR_line_MHz": 6.7}, "La3": {"Vzz_1e21_V_per_m2": 7.15, "asymmetry": 0.06, "Vzz_axis": "at 81° to its shortest bond (to Rh)", "isotope": "139La", "quadrupole_coupling_size_MHz": 35.6, "highest_NQR_line_MHz": 7.63}, "Rh": {"Vzz_1e21_V_per_m2": -18.3, "asymmetry": 0.02}}}, "structure": {"cell": {"a": 12.493, "b": 3.915, "c": 8.648, "beta": 107.42}, "sites": [["La", "2a", 0, 0, 0], ["La", "4i", 0.3206, 0, 0.1809], ["La", "4i", 0.3818, 0, 0.6131], ["Rh", "2c", 0, 0, 0.5]], "relaxed_in": "r²SCAN", "starting_structure": "a calculated one from the Alexandria database"}, "ground_state": {"method": "r²SCAN", "program": "dft", "energy_above_hull_meV_per_atom": null, "magnetic_order": "antiferromagnetic"}, "notes_on_the_results": {"notes": ["At Rh, a coarser mesh of k-points may change the gradient by up to a quarter, or by 0.04 × 10²¹ V/m² where it is small.", "Where the asymmetry is near 1, Vzz's sign and axis say little.", "The remaining notes are on the crystal's structure and ground state.", "Only some starts reach its moments, and DFT often gives such a metal moments that the real one lacks, so this one's may not be real.", "We don't give the energy above the hull, which is in doubt."]}, "run_times": {"this_property": ["r²SCAN single point with electric field gradients (12 atoms, 480 k-points, spin-polarised): 7.2 min on 16 vCPUs (Intel Xeon).", "r²SCAN single point with electric field gradients on a coarser k-mesh as a check (12 atoms, 225 k-points, spin-polarised): 2.8 min on 16 vCPUs (Intel Xeon).", "Together these used 2.7 vCPU-hours."]}}